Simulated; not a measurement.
{"formula": "NaAc(SO4)2", "space_group": "P-1", "property": "band gap", "method": {"name": "HSE06, without phonons or spin–orbit coupling, but for the values that name the coupling", "program": "dft"}, "notes": ["The change that spin–orbit coupling makes to the gap is from HSE06 made self-consistent with it.", "Coordinates of k are in the reciprocal axes of the conventional cell."], "caution": "The crystal's structure or ground state is in some doubt; see the notes after the results.", "values": {"band_gap_eV": 7.8, "gap_type": "indirect", "valence_top_at": "zone-boundary point k = (0.5, 0, 0.5)", "conduction_bottom_at": "Γ", "least_direct_gap_eV": 7.83, "least_direct_gap_at": "Γ", "band_gap_with_spin_orbit_eV": 7.79, "least_direct_gap_with_spin_orbit_eV": 7.83}, "structure": {"cell": {"a": 6.597, "b": 6.895, "c": 7.193, "alpha": 87.9, "beta": 88.19, "gamma": 77.23}, "sites": [["Na", "2i", 0.0793, 0.2016, 0.1532], ["Ac", "2i", 0.3776, 0.2747, 0.6785], ["S", "2i", 0.1227, 0.7007, 0.3378], ["S", "2i", 0.3928, 0.8037, 0.8252], ["O", "2i", 0.0179, 0.6238, 0.1863], ["O", "2i", 0.0337, 0.2427, 0.5106], ["O", "2i", 0.2151, 0.8682, 0.2735], ["O", "2i", 0.232, 0.9797, 0.878], ["O", "2i", 0.3022, 0.5431, 0.4042], ["O", "2i", 0.2933, 0.6368, 0.796], ["O", "2i", 0.4434, 0.2521, 0.0358], ["O", "2i", 0.4919, 0.8654, 0.6485]], "relaxed_in": "r²SCAN", "starting_structure": "a guess, made by putting other elements into another crystal's structure, and relaxing or resizing it with learned potentials"}, "ground_state": {"method": "r²SCAN", "program": "dft", "energy_above_hull_meV_per_atom": 0, "band_gap_eV": 6.67, "band_gap_with_spin_orbit_eV": 6.67, "magnetic_order": "none"}, "notes_on_the_results": {"notes": ["The remaining notes are on the crystal's structure and ground state.", "Learned potentials relaxed some other structures of this formula and put them higher, and DFT didn't calculate them, so one may still be lower."], "on_the_method": {"known_error": "In our tests on 19 crystals other than halides to which it gave over 6 eV, HSE06 missed the measured gap, mostly an edge of absorption, by 0.65 eV on average, and was usually too narrow."}}, "run_times": {"this_property": ["HSE06 single point with band energies (24 atoms, 3×3×3 k-mesh, bands at 7 k-points): 20 s on 32 vCPUs (AMD EPYC).", "HSE06 single point with band energies (24 atoms, 12 k-points, bands at 1 k-point): 15 s on 16 vCPUs (AMD EPYC).", "HSE06+SOC single point with band energies (24 atoms, 12 k-points, bands at 1 k-point): 5.6 min on 32 vCPUs (AMD EPYC).", "Together these used 3.2 vCPU-hours."]}}